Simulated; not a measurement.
{"formula": "VSi2", "space_group": "P6_422", "property": "sound speeds, the Debye temperature, and rough estimates of the thermal conductivity", "method": {"name": "Christoffel's equation for sound, starting from the crystal as relaxed in AM05", "program": "VASP 6.6.1", "run_in": "AM05", "by_quantity": ["Debye temperature, longitudinal speed of sound, transverse speed of sound: AM05, from the elastic constants"], "in_general": "The elastic constants, from strained cells in the ground state's own method, give the speeds and the Debye temperature. Cahill's model gives the conductivity of a glass, and Slack's formula a rough one for the crystal, with no scattering calculated and the anharmonicity guessed from Poisson's ratio. In our test on 51 measured crystals, with r²SCAN's elastic constants, Slack's was typically off by a factor of 2.6, either way. The ground state's own program gives the stresses. Our own scripts fit the elastic constants to them, and apply the published formulas."}, "values": {"longitudinal_sound_speed_of_a_polycrystal_in_km/s": 9.18, "shear_sound_speed_of_a_polycrystal_in_km/s": 5.75, "Debye_mean_of_the_sound_speeds_in_km/s": 6.33, "highest_sound_speed_in_any_direction_in_km/s": 9.9, "lowest_sound_speed_in_any_direction_in_km/s": 5.38, "acoustic_impedance_of_a_polycrystal_in_MRayl": 44.0, "Debye_temperature_from_the_elastic_constants_in_K": 815, "least_lattice_thermal_conductivity_at_300_K_by_Cahill's_model_in_W/(m_K)": 1.5, "lattice_thermal_conductivity_at_300_K_by_Slack's_formula_in_W/(m_K)": null}, "structure": {"cell": {"a": 4.511, "c": 6.317}, "sites": [["V", "3c", 0.5, 0, 0], ["Si", "6i", 0.1632, 0.3264, 0]], "relaxed_in": "AM05", "starting_structure": "a measured one from the Crystallography Open Database"}, "notes_on_the_results": {"notes": ["Sound, from the elastic constants by VASP's AM05: in a polycrystal 9.18 km/s lengthwise and 5.75 in shear, from a bulk modulus of 193 GPa, a shear modulus of 159 GPa and a density of 4.79 g/cm³. Its acoustic impedance is 44.0 MRayl.", "The three waves' speeds in km/s are 9.19, 5.98 and 5.38 along a; 9.90, 5.38 and 5.38 along c. Over all directions they range from 5.38 to 9.90.", "Debye temperature: 815 K, from a mean speed of 6.33 km/s, which is over the single crystal's directions and weights the slowest waves most.", "Cahill's model gives 1.50 W/(m K) at 300 K for the conductivity that its lattice would have as a glass, which is roughly the least that it could have.", "In AM05 it is a metal, whose electrons carry and scatter heat, so Slack's estimate is left out."]}, "run_times": {"this_calculation": ["The learned potential PET-OMat, finite-difference Hessian to precondition DFT's relaxation, 4 runs (9 atoms): 11 to 13 s each on 4 vCPUs (AMD EPYC), summing to 48 s.", "VASP, AM05 relaxation in a fixed cell for the elastic constants, 4 runs (9 atoms, 1,521 k-points): from 56 s (2 steps) to 8.6 min (3 steps) on 16 vCPUs, summing to 19 min.", "Together these used 5.1 vCPU-hours."]}}